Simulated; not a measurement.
{"formula": "MnGaTeO6", "space_group": "C2/c", "property": "band gap", "method": {"name": "HSE06, without phonons or spin–orbit coupling, but for the values that name the coupling", "program": "dft", "known_error": "In our tests on 44 magnetic insulators of 3d metals, HSE06 missed the measured gap, mostly an edge of absorption, by 0.7 eV on average, and was usually too wide."}, "notes": ["The least direct gap is taken within one spin.", "HSE06's band edges were sought on its k-mesh, at points where the ground state's bands lie at or near their edges, and where its own levels pointed to a narrower gap. So a place that symmetry doesn't fix is usually taken from those bands, and is only rough.", "That is with the moments along c, and is only an estimate, since a magnet's band edges may be other states in the two methods.", "Coordinates of k are in the reciprocal axes of the conventional cell.", "The remaining notes are on the crystal's structure and ground state.", "r²SCAN+U can choose the wrong magnetic order, or give one to a crystal that really has none.", "With a U, an order of the d orbitals can distort a crystal far more than it really does."], "values": {"band_gap_eV": 2.2, "gap_type": "indirect", "valence_top_at": "zone-boundary point k = (0, 1, 0)", "conduction_bottom_at": "near k = (0.37, 0, 0.29)", "least_direct_gap_eV": 2.35, "least_direct_gap_at": "zone-boundary point k = (0, 1, 0)", "band_gap_with_spin_orbit_eV": 2.2, "sizes_of_the_largest_moments_within_atomic_spheres_μB": {"Mn": 3.44}}, "structure": {"cell": {"a": 4.942, "b": 8.828, "c": 8.805, "beta": 90.86}, "sites": [["Mn", "4a", 0, 0, 0], ["Ga", "4e", 0, 0.3203, 0.25], ["Te", "4e", 0, 0.6523, 0.25], ["O", "8f", 0.1614, 0.4914, 0.3694], ["O", "8f", 0.1762, 0.1542, 0.374], ["O", "8f", 0.1764, 0.1934, 0.8647]], "relaxed_in": "r²SCAN+U (U = 1.7 eV on Mn)", "starting_structure": "a calculated one from the Alexandria database"}, "ground_state": {"method": "r²SCAN+U", "program": "dft", "energy_above_hull_meV_per_atom": 80, "band_gap_eV": 0.79, "band_gap_with_spin_orbit_eV": 0.79, "magnetic_order": "ferromagnetic"}, "notes_on_the_results": {"notes": ["Both edges belong to the majority spin.", "Spin–orbit coupling doesn't change the gap in r²SCAN+U on this structure, and so is taken not to change HSE06's.", "The remaining notes are on the crystal's structure and ground state.", "The crystal's relaxation began in space group P-31c with 18 atoms in the primitive cell, and didn't keep that symmetry.", "The gap depends on the magnetic order: on the k-points of the final runs in r²SCAN+U, an order with opposed spins at +1.3 meV per Mn has a gap about 0.4 eV wider than the given order's."]}, "run_times": {"this_property": ["HSE06 single point with band energies (18 atoms, 45 k-points, bands at 7 k-points, spin-polarised): 63 s on 16 vCPUs (AMD EPYC)."]}}